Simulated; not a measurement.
{"formula": "C14H16N2O4", "space_group": "Pc", "property": "effective masses", "method": {"name": "r²SCAN+rVV10 without spin–orbit coupling or phonons, as the bare bands' conductivity masses, averaged over each edge's carriers at 300 K", "program": "The DFT code and BoltzTraP2 26.3.1"}, "notes": ["A carrier's mass is the harmonic mean over directions.", "The distance to the next band is the least at one k-point, among the states within 0.1 eV of the edge.", "A density-of-states mass gives the effective density of states at 300 K, and can lie under the conductivity mass where a band isn't parabolic.", "Values are capped at 50 mₑ. A heavier mass is only rough, and the interpolation's noise can make it far too light.", "Coordinates of k are in the reciprocal axes of the conventional cell.", "The remaining notes are on the crystal's structure and ground state.", "In a crystal of molecules, the gap in r²SCAN+rVV10 was typically 35 to 45% narrower than by G₀W₀ in our tests."], "caution": "The crystal's structure or ground state is in some doubt; see the notes after the results.", "structure": {"cell": {"a": 3.651, "b": 8.222, "c": 21.582, "beta": 97.15}, "sites": [["C", "2a", 0, -0.008, 0], ["C", "2a", 0.0396, 0.1587, 0.9901], ["C", "2a", 0.0773, 0.3643, 0.146], ["C", "2a", 0.0453, 0.1149, 0.4519], ["C", "2a", 0.1085, 0.244, 0.1021], ["C", "2a", 0.1242, 0.2097, 0.9317], ["C", "2a", 0.165, 0.094, 0.8866], ["C", "2a", 0.4355, 0.405, 0.3418], ["C", "2a", 0.5825, 0.4745, 0.7991], ["C", "2a", 0.7443, 0.0215, 0.2289], ["C", "2a", 0.7476, 0.1165, 0.6836], ["C", "2a", 0.8269, 0.4555, 0.5711], ["C", "2a", 0.8538, 0.4332, 0.0238], ["C", "2a", 0.9987, 0.2791, 0.0392], ["H", "2a", 0.0199, 0.2454, 0.4573], ["H", "2a", 0.1698, 0.3371, 0.9222], ["H", "2a", 0.1659, 0.3425, 0.1953], ["H", "2a", 0.2327, 0.1297, 0.8409], ["H", "2a", 0.2273, 0.1264, 0.1158], ["H", "2a", 0.226, 0.1902, 0.3473], ["H", "2a", 0.3533, 0.4044, 0.7749], ["H", "2a", 0.5809, 0.1228, 0.2086], ["H", "2a", 0.636, 0.0197, 0.7711], ["H", "2a", 0.721, 0.4649, 0.2637], ["H", "2a", 0.7686, 0.3897, 0.8258], ["H", "2a", 0.7106, 0.335, 0.5619], ["H", "2a", 0.7557, 0.4657, 0.976], ["H", "2a", 1.0248, 0.0636, 0.2433], ["H", "2a", 0.9309, 0.3384, 0.6767], ["H", "2a", 0.9311, 0.0535, 0.5442], ["O", "2a", 0.3166, 0.2689, 0.314], ["O", "2a", 0.4172, 0.4316, 0.3972], ["O", "2a", 0.5943, 0.1123, 0.63], ["O", "2a", 0.9366, 0.2426, 0.7083], ["N", "2a", 0.1261, 0.0653, 0.3961], ["N", "2a", 0.9397, 0.488, 0.6312]], "relaxed_in": "r²SCAN+rVV10", "starting_structure": "a measured one from the Crystallography Open Database"}, "values": {"electron_mass_mₑ": 5.7, "electron_masses_by_direction_mₑ": {"along a": 2.2, "along b": 13, "normal to the ab plane": "over 50"}, "electron_density_of_states_mass_mₑ": 5.6, "effective_density_of_conduction_states_at_300_K_per_cm3": 3.3e+20, "conduction_bottom_at": "zone-boundary point k = (0.5, 0, 0)", "distance_to_the_next_conduction_band_eV": 0.0, "hole_mass_mₑ": 20, "hole_masses_by_direction_mₑ": {"along b": 8.1, "at 2° from the normal to the bc plane": "over 50", "at 2° from c": "over 50"}, "hole_density_of_states_mass_mₑ": 12, "effective_density_of_valence_states_at_300_K_per_cm3": 1.1e+21, "valence_top_at": "Γ", "distance_to_the_next_valence_band_eV": 0.0}, "ground_state": {"method": "r²SCAN+rVV10", "program": "dft", "energy_above_hull_meV_per_atom": 164, "magnetic_order": "none"}, "notes_on_the_results": {"notes": ["Electrons, whose edge lies at the zone-boundary point k = (0.5, 0, 0): 2.23 mₑ along a, 13.0 along b and 230 normal to the ab plane, with a harmonic mean of 5.66. Their density-of-states mass, with all bands and valleys, is 5.60 mₑ. At the edge's own wavevector, the next band lies 0.01 eV higher. Among the states within 0.1 eV of the edge, that vertical distance falls to zero.", "Holes, whose edge lies at Γ: 8.14 mₑ along b, 54 at 2° from the normal to the bc plane and 97 at 2° from c, with a harmonic mean of 19.8. Their density-of-states mass, with all bands and valleys, is 12.3 mₑ. At the edge's own wavevector, the next band lies 0.01 eV lower. Among the states within 0.1 eV of the edge, that vertical distance falls to zero.", "The remaining notes are on the crystal's structure and ground state.", "The crystal's relaxation moved far from the starting structure.", "Its volume ends 10% smaller and its cell's a ends 6% shorter than in the measured structure from which it began. The calculation leaves out thermal and zero-point expansion."], "on_the_method": {"known_error": "We have no test on crystals of molecules or on bands as narrow as its electrons' and holes', whose masses depend strongly on the functional, and whose real carriers often hop as small polarons."}}, "run_times": {"this_property": ["r²SCAN+rVV10 single point with band energies, 5 runs (72 atoms, 20 k-points): from 16 s (bands at 1 k-point) to 3.1 min (bands at 320 k-points) on 16 vCPUs (Intel Xeon), summing to 8.7 min.", "BoltzTraP2, band interpolation and Boltzmann transport (72 atoms, 12 bands, 129 irreducible k-points): 3 s on 4 vCPUs (AMD EPYC).", "Together these used 2.3 vCPU-hours."]}}